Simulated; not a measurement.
{"formula": "YTaFe2", "space_group": "P4/mmm", "property": "magnetic ground state among collinear orders", "method": {"name": "r²SCAN", "program": "dft", "known_error": "On metals of V to Ni other than oxides and halides in our tests, it told rightly whether a magnet has a net moment or is an antiferromagnet in 82 of 96, made strong magnets' net moments 14% too large on average, and gave moments to 13 of 22 that have no magnetic order. Its competing phases and elements may have used any of our builds. Put on one zero, their energies agreed within 0.13 meV per atom in nine of ten, but about one magnetic run in fifty ended in another state."}, "notes": ["The moments are spins alone, and a site's is that within a sphere whose radius is about 0.4 of its atom's shortest bond.", "The values with spin–orbit coupling rest on a further run, with no atom moved and the spins started along c. All the others leave it out.", "Moments that are too large can reverse the polarisation's sign, as they do in iron.", "r²SCAN puts the magnetic metals Cr, Fe and Co too low in energy beside many of their compounds, so one that has been made can seem unstable, most of all where that element is among its competing phases.", "In our tests r²SCAN made most magnetic metals' net moments too large, a few by over half. A weak moment can be several times too large, and even a large one may not be real."], "caution": "Some of these results are doubtful; see the notes after them.", "values": {"magnetic_order": "ferromagnetic", "kind_of_order_is_decided_in_this_method": true, "net_moment_μB_per_formula_unit": 3.66, "magnetisation_T": 0.6, "site_moments_μB": {"Y": -0.2, "Ta": -0.44, "Fe": 2.42}, "spin_polarisation_at_fermi_level_percent": -34, "with_spin_orbit": {"sizes_of_spin_moments_μB": {"Y": 0.2, "Ta": 0.43, "Fe": 2.41}, "net_spin_moment_μB_per_formula_unit": 3.65}, "without_it_on_the_same_k_points": {"sizes_of_spin_moments_μB": {"Y": 0.2, "Ta": 0.44, "Fe": 2.42}, "net_spin_moment_μB_per_formula_unit": 3.65}, "list_of_orders": [{"order": "parallel spins", "energy_meV_per_magnetic_atom": 0}, {"order": "spins opposed in none of the Fe–Fe pairs at 2.50 Å, 1/4 at 3.28 Å and 1/5 at 4.12 Å", "energy_meV_per_magnetic_atom": 9.0}, {"order": "spins opposed in none of the Fe–Fe pairs at 2.50 Å, half at 3.28 Å and 2/5 at 4.12 Å", "energy_meV_per_magnetic_atom": 17.6}, {"order": "spins opposed in none of the Fe–Fe pairs at 2.50 Å, half at 3.28 Å and 3/5 at 4.12 Å", "energy_meV_per_magnetic_atom": 71}, {"order": "spins opposed in all of the Fe–Fe pairs at 2.50 Å, none at 3.28 Å and 4/5 at 4.12 Å", "energy_meV_per_magnetic_atom": 100}]}, "structure": {"cell": {"a": 3.265, "c": 6.652}, "sites": [["Y", "1a", 0, 0, 0], ["Ta", "1b", 0, 0, 0.5], ["Fe", "2h", 0.5, 0.5, 0.3104]], "relaxed_in": "r²SCAN", "starting_structure": "a calculated one from the Alexandria database"}, "ground_state": {"method": "r²SCAN", "program": "dft", "energy_above_hull_meV_per_atom": 213}, "notes_on_the_results": {"notes": ["By their coarse meshes of k-points, the list's energies can be several meV off.", "The polarisation is averaged over about 0.1 eV, and is negative since it favours the minority spin.", "The opposed moments on Ta are too small to count in the order's name, and over 0.5 μB they would make it ferrimagnetic.", "This is the lowest state found from 15 collinear starts. The list's distances and energies, per Fe, are from rougher runs with fewer k-points, on the structure relaxed from parallel spins. An order that turns over less often, as with two layers up and two down, or unevenly, as with one spin in four, lies closer to parallel spins, at +9.0 meV per Fe in the rougher runs, but isn't counted as the best other state. The list leaves out further states, from +78 up."]}}